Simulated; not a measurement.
{"fragment": "CH3CH(CH3)OH", "formula": "C3H8O", "covered_by": "CH2CHCHCH2*, 2 in the cell, or 2.0 a nm²", "face": "Ru(0001)", "about": "Part of a network of reactions for the thermal atomic layer deposition of Ru on itself. The slab was cut from the crystal at rev-vdW-DF2's lattice (a = 2.711, c = 4.276 Å), and is 6.4 Å thick, with its lowest 50% of atoms held. In rev-vdW-DF2's tests of this slab with Cl, CO and an adatom, a finer k-mesh than the energies' moved an energy of adsorption by up to 0.01 eV (0.5%), a wider cell (where the site was the same) by 0.01 eV (0.6%), and more held layers by 0.07 eV (3.3%), where the percentages are of those energies' mean size.", "method": "Plane-wave PAW DFT in our DFT code. rev-vdW-DF2 made the structures and vibrations, from starts that learned potentials proposed, and r²SCAN+rVV10, optB88-vdW and RPBE are single points on those structures. optB88-vdW is close kin to rev-vdW-DF2, so their agreement shows little. RPBE has no dispersion, so it binds large fragments too weakly, to the slab and to each other. A star marks what is adsorbed. Energies are electronic, with no zero-point energy unless they say so. PET-MAD ran with D3 dispersion. The slab is Ru64, with its lowest 32 atoms held, in a cell of 1.02 nm² by 25 Å, with a dipole correction. Its k-mesh is 2×2 shifted for structures and 3×3 shifted for energies, which are extrapolated from a Gaussian smearing of 0.2 eV. Each energy had a search for lower electronic states. rev-vdW-DF2's also tested for a magnet, and the other methods have spin only where it found one. In a bond or a structure the slab's atoms are marked (s) and the layer's (l), and z is from the slab's highest atom under the layer alone. Atoms count as bonded within 1.22 times the sum of their covalent radii plus 0.1 Å, and hollows of different stacking aren't told apart. Wavenumbers are with the slab held still, so by the reduced mass the stretch of a bond to one of its atoms is too low, by up to about half where that atom is much the lighter. The layer is held still too, so the stretch of a heavy atom's bond to one of its light atoms can be several times too low. The layer's copies are spectators, and whatever the equation names is added to them. Every structure has that same count, which stay whole on the slab but are arranged anew, and its energy is taken against the layer alone, as its own search arranged it, which needn't be the lowest way. What is added can squeeze the spectators into the rest of a small cell, which can cost more than on a wide face at this coverage. Only a metal atom that is added, bare or in a complex, may bond to spectators, and not if one of its ligands is their like. Any other bond to one counts as another species, and so as another step. Whether such a layer would form, or last at a process's temperature, isn't tested here.", "the_layer_alone_in_rev-vdW-DF2": {"copies_by_their_bonds": {"C to 1 Ru (×2); C to 2 Ru; C to 3 Ru": 2}}, "known_errors": ["Against 9 binding energies of H, O and small molecules on Ru, Rh and Ir, derived from measurements, the mean absolute error was 0.33 eV (29% of the mean size) in rev-vdW-DF2, 0.49 (43%) in r²SCAN+rVV10, 0.33 (29%) in optB88-vdW and 0.29 (25%) in RPBE. In rev-vdW-DF2, all of them were too strong. RPBE's error is mostly that of NH₃ and two alkanes, which it binds too weakly or not at all. In rev-vdW-DF2, 7 differences between them of over 0.2 eV (0.61 on average) were 25% off, and 100% had the right sign. So rev-vdW-DF2 missed our pass mark (0.2 eV and 25%, with differences under 50% off and 85% right in sign). Trends between faces are barely tested. No measured case had a halogen, a precursor or a large ligand, or was on Mo or a compound.", "That check is of clean faces. Among spectators only two values were checked, water's binding among O on Ru and CO's barrier to burning among O on Rh (with 0.44 of a layer, against the measured 0.5), and the mean absolute error was 0.18 eV (20% of the mean size) in rev-vdW-DF2, 0.33 (37%) in r²SCAN+rVV10, 0.18 (21%) in optB88-vdW and 0.27 (30%) in RPBE. These are too few for a pass.", "A lower arrangement may exist. A fragment that is no step's reactant has seldom had such a start.", "Of 161 random states and tops on covered faces, a search twice as long from another seed found one lower by over 0.1 eV for 29 (18%), by 1.12 eV at most, and only a higher one for 25. It found one for 1 of the 2 that had none.", "In 14 random cases with no spin in the narrower cells, VASP's r²SCAN+rVV10 gave the saddles' heights over their two ends within 0.008 eV of this program's on average (1.0% of their mean size), and 0.04 eV at worst."], "search": "The learned potential PET-MAD relaxed 72 starts, and then 32 changes to the lowest. Another learned potential relaxed the lowest again. DFT relaxed 5 of the proposed structures.", "reaction": "CH3CH(CH3)OH(g) → CH3CH(CH3)OH*", "its_energy_eV": {"covered": {"rev-vdW-DF2": -0.72, "r²SCAN+rVV10": -0.83, "optB88-vdW": -0.84, "RPBE": 0.27, "range": "1.11 eV, 167% of their mean size (0.12 eV without RPBE)", "signs": "differ, but only by RPBE's"}, "clean": {"rev-vdW-DF2": -0.91, "r²SCAN+rVV10": -1.1, "optB88-vdW": -0.97, "RPBE": -0.02}}, "rise_from_the_clean_face_eV": {"rev-vdW-DF2": 0.2, "r²SCAN+rVV10": 0.27, "optB88-vdW": 0.13, "RPBE": 0.29, "range": "0.16 eV, 72% of their mean size (0.14 eV without RPBE)", "signs": "agree"}, "in_rev-vdW-DF2": {"bonded": "O to 1 Ru", "bonded_on_the_clean_face": "O to 1 Ru", "bonds_to_the_slab_Å": {"O11–Ru(s)": [2.37]}, "own_bonds_Å": {"C1–C5": 1.52, "C5–C7": 1.51, "C5–O11": 1.46}, "bader_charge_e": -0.04, "bader_charges_e": {"C1": 0.02, "C5": 0.44, "C7": 0.02, "O11": -1.05}, "work_function_eV": {"the_layer_alone": 3.98, "with_it": 3.6}, "wavenumbers_cm-1": "57 62 82 107 112 165 227 270 363 406 484 537 786 893 905 924 1058 1087 1146 1211 1300 1332 1353 1364 1418 1424 1438 1446 2766 2895 2933 2974 2998 3007 3013 3292", "to_the_nearest_spectators_Å": ["H12–H(l) 2.58", "O11–H(l) 2.67"], "structure_Å": "C1 0.00 0.00 4.26; H2 -0.22 -0.91 4.84; H3 -0.96 0.40 3.89; H4 0.46 0.74 4.93; C5 0.93 -0.33 3.11; H6 0.44 -1.06 2.42; C7 2.28 -0.88 3.54; H8 2.90 -1.09 2.66; H9 2.14 -1.82 4.09; H10 2.80 -0.16 4.18; O11 1.20 0.88 2.34; H12 0.32 1.30 2.11; Ru(s) 1.40 0.78 -0.02; H(l) 0.00 3.85 2.22; H(l) 3.18 2.67 2.30"}, "run_times": ["a search for a fragment's layers with the learned potential PET-MAD (124 atoms): 1,649 s on 16 vCPUs (AMD EPYC).", "anneals by molecular dynamics, and relaxations with a learned potential, and not DFT (84 atoms): 85 s on one shared H100.", "relaxations with a learned potential, and not DFT, 2 runs (84 to 96 atoms): 1 s each on one shared H100.", "rev-vdW-DF2 relaxation of a slab in our DFT code, 9 runs (84 to 96 atoms): 66 to 240 s each on 16 vCPUs (AMD EPYC, Intel Xeon).", "rev-vdW-DF2 single point on a slab in our DFT code, with a search for lower electronic states, 3 runs (84 to 96 atoms): 29 to 837 s each on 16 vCPUs (AMD EPYC, Intel Xeon).", "a search for a fragment's poses with the learned potential PET-MAD (76 atoms): 499 s on 16 vCPUs (AMD EPYC).", "a search for a fragment's poses among spectators with the learned potential PET-MAD (96 atoms): 352 s on 16 vCPUs (AMD EPYC).", "r²SCAN+rVV10 single point on a slab in our DFT code, with a search for lower electronic states, 2 runs (84 to 96 atoms): 136 to 174 s each on 16 vCPUs (AMD EPYC, Intel Xeon).", "optB88-vdW single point on a slab in our DFT code, with a search for lower electronic states, 2 runs (84 to 96 atoms): 49 to 65 s each on 16 vCPUs (AMD EPYC).", "RPBE single point on a slab in our DFT code, with a search for lower electronic states, 2 runs (84 to 96 atoms): 37 to 62 s each on 16 vCPUs (AMD EPYC, Intel Xeon).", "rev-vdW-DF2 force constants of an adsorbate by finite differences in our DFT code, 2 runs (96 atoms): 590 to 1,145 s each on 16 vCPUs (AMD EPYC, Intel Xeon)."]}